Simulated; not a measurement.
{"formula": "Na2Pb(CO3)2", "space_group": "R-3", "property": "orbital make-up of the electronic states", "method": {"name": "r²SCAN, with Löwdin's projections of the states", "program": "our DFT code", "known_error": "In our tests on 61 crystals, our DFT code and VASP agreed within 0.05 eV on a centre and 1 point on a share nine times in ten, but another choice of orbitals often changes a share by 10 to 60% of itself, and typically moves a centre by 0.1 eV, or by 0.3 for an early metal's d and 0.7 for a metal's p."}, "notes": ["Our DFT code projects the states on free atoms' orbitals, made orthogonal by Löwdin's method, and our own script averages over energy, so counts and shares are approximate.", "A shell's centre is the mean energy of the middle 80% of its filled states, over all its element's atoms, and its marks are the means around their 10% and 90% points. Its count includes its share of the bonds, so a formally empty shell has one too.", "What a shell has below the lowest energy that is counted, as in the 2s bands of N, O and F, is left out, so its count can be short.", "Energies are from the valence-band top, and states are counted down to −12 eV, or −17 for Pb 6s. A shell may have gaps between its marks, so its centre is a mean and needn't be a level. Weight in a distant band can pull a mark far out, and the centre too.", "The shares of the highest filled and the lowest empty state are means over any states that are degenerate with them. Those within 0.3 eV can differ, since a flatter band nearby can outweigh that state.", "The rest of the states lies in shells that aren't named, such as most elements' outer s, or in no orbital, as between the atoms. Most metals' empty p shells aren't projected on, so their neighbours' counts and shares take in part of that weight.", "These states are calculated without spin–orbit coupling, which would split Pb 6p.", "The remaining notes are on the crystal's structure and ground state.", "The gap in r²SCAN is typically 20 to 30% too narrow, by our tests.", "With spin–orbit coupling a gap in r²SCAN is usually too narrow, so it needn't be nearer the real one than the gap without."], "structure": {"cell": {"a": 5.106, "c": 18.986}, "sites": [["Na", "6c", 0, 0, 0.1825], ["Pb", "3a", 0, 0, 0], ["C", "6c", 0, 0, 0.4241], ["O", "18f", 0.0245, 0.264, 0.5755]], "relaxed_in": "r²SCAN", "starting_structure": "a calculated one, made by putting other elements into a structure from the Materials Project or the Crystallography Open Database and relaxing it with the learned potential PET-OMat"}, "values": {"filled_shells": {"Pb 6s": {"electrons_per_atom": 1.9, "centre_eV": -5.35, "lower_mark_eV": -8.8, "upper_mark_eV": -0.4}, "Pb 6p": {"electrons_per_atom": 0.8, "centre_eV": -4.18, "lower_mark_eV": -7.9, "upper_mark_eV": -1.6}, "C 2p": {"electrons_per_atom": 1.4, "centre_eV": -6.05, "lower_mark_eV": -6.8, "upper_mark_eV": -4.8}, "O 2p": {"electrons_per_atom": 4.8, "centre_eV": -3.19, "lower_mark_eV": -7.2, "upper_mark_eV": -0.5}}, "shares_within_0.3_eV_of_the_valence_band_top_percent": {"O 2p": 88, "Pb 6s": 9, "the rest": 2}, "shares_within_0.3_eV_of_the_conduction_band_bottom_percent": {"Pb 6p": 73, "C 2p": 10, "O 2p": 7, "the rest": 10}, "shares_of_the_highest_filled_state_percent": {"O 2p": 87, "Pb 6s": 11, "the rest": 1}, "shares_of_the_lowest_empty_state_percent": {"Pb 6p": 73, "C 2p": 10, "O 2p": 7, "the rest": 10}}, "ground_state": {"method": "r²SCAN", "program": "our DFT code", "energy_above_hull_meV_per_atom": 27, "magnetic_order": "none"}, "run_times": {"this_property": ["Our DFT code, r²SCAN single point with density of states (11 atoms, 6×6×6 k-mesh, 13×13×13 k-mesh for the density of states): 18 s on 16 vCPUs (Intel Xeon)."]}}